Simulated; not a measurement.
{"formula": "Sr2Al3O6F", "space_group": "P-1", "property": "relaxed structure and formation energy", "method": {"name": "r²SCAN", "program": "dft", "known_error": "On oxides and halides in our tests, it missed measured formation enthalpies by 0.07 eV per atom and volumes by 1% on average. Its competing phases and elements may have used any of our builds. Put on one zero, their energies agreed within 0.13 meV per atom in nine of ten, but about one magnetic run in fifty ended in another state."}, "notes": ["A learned potential took the relaxation's first steps, and DFT finished it. No distortion of lower symmetry was looked for, except any that an order of spins or orbitals brings, so the crystal may be unstable against one.", "The hull is built from a list of measured and predicted phases of these elements, in the same method. Most of those were relaxed by a learned potential and then loosely by DFT, which in a few left the potential's cell as it was.", "A label such as Sr1 counts that element's sites, in the structure's order.", "The formation energy is relative to fcc Sr (ferromagnetic in r²SCAN, unlike the real metal; the moments lower that metal by about 8 meV per Sr atom), fcc Al, O₂ molecules and F₂ molecules.", "Our list of phases has no other structure of this formula, so none was compared.", "The gap in r²SCAN is typically 20 to 30% too narrow, by our tests."], "values": {"formation_energy_eV_per_atom": -3.451, "energy_above_hull_meV_per_atom": 0, "cohesive_energy_eV_per_atom": 6.14, "band_gap_eV": 5.15, "gap_is_direct": false, "least_direct_gap_eV": 5.18, "density_g_per_cm3": 3.74, "volume_Å3_per_atom": 13.74, "magnetic_order": "none", "dimensions_of_bonding": 3, "is_polar": false, "nearest_neighbours_Å": {"Al–O": 1.74, "Sr–F": 2.4, "Sr–O": 2.5}, "neighbours": {"Sr1 and Sr4": "1 F at 2.40 to 2.44 Å and 7 O at 2.50 to 2.81 Å", "Sr2": "7 O at 2.55 to 3.00 Å and 2 F at 2.64 and 2.70 Å", "Sr3": "4 F at 2.46 to 2.55 Å and 3 O (1 at 2.59, 1 at 2.60 and 1 at 2.65 Å) [1 more O at 3.51 Å]", "Al1, Al2, Al3, Al4, Al5 and Al6": "4 O at 1.74 to 1.79 Å [AlO₄ tetrahedron, angles 104 to 117°]", "O1, O2, O3, O5, O6, O7, O8, O9, O10, O11 and O12": "2 Al at 1.74 to 1.79 Å (121 to 127° apart) and 2 Sr at 2.50 to 2.81 Å", "O4": "2 Al at 1.75 and 1.76 Å (125° apart) and 2 Sr at 2.64 and 3.00 Å", "F1 and F2": "4 Sr at 2.40 to 2.70 Å"}, "shortest_distances_of_other_pairs_Å": {"Al–Al": 3.08, "Sr–Al": 3.26, "Sr–Sr": 3.28}, "lowest_mixture_of_other_formulas": [{"formula": "SrAl2O4", "space_group": "P2_1", "share_of_atoms": 0.875, "formation_energy_eV_per_atom": -3.323, "structure_is_from": "the Materials Project"}, {"formula": "SrF2", "space_group": "Fm-3m", "share_of_atoms": 0.125, "formation_energy_eV_per_atom": -4.24, "structure_is_from": "the Materials Project"}], "energy_above_that_mixture_meV_per_atom": -13}, "structure": {"cell": {"a": 7.205, "b": 10.507, "c": 10.562, "alpha": 114.32, "beta": 103.05, "gamma": 103.58}, "sites": [["Sr", "2i", 0.1696, 0.4073, 0.3682], ["Sr", "2i", 0.1896, 0.3431, 0.9646], ["Sr", "2i", 0.224, 0.9907, 0.9998], ["Sr", "2i", 0.2409, 0.0371, 0.4076], ["Al", "2i", 0.0219, 0.7584, 0.458], ["Al", "2i", 0.2584, 0.6991, 0.2379], ["Al", "2i", 0.3386, 0.7237, 0.6839], ["Al", "2i", 0.3419, 0.682, 0.9566], ["Al", "2i", 0.3903, 0.0404, 0.7287], ["Al", "2i", 0.4353, 0.4567, 0.7021], ["O", "2i", 0.0566, 0.7388, 0.2935], ["O", "2i", 0.1223, 0.6521, 0.5232], ["O", "2i", 0.1402, 0.9498, 0.5952], ["O", "2i", 0.1779, 0.6504, 0.0485], ["O", "2i", 0.2352, 0.2926, 0.5547], ["O", "2i", 0.2411, 0.7368, 0.8272], ["O", "2i", 0.3205, 0.5555, 0.2573], ["O", "2i", 0.3998, 0.5223, 0.8726], ["O", "2i", 0.4205, 0.1661, 0.9127], ["O", "2i", 0.4531, 0.5899, 0.6402], ["O", "2i", 0.4661, 0.8707, 0.3451], ["O", "2i", 0.4982, 0.9075, 0.7408], ["F", "2i", 0.0324, 0.9514, 0.1548], ["F", "2i", 0.1335, 0.2119, 0.1264]], "relaxed_in": "r²SCAN", "before_relaxation": {"source": "a guess, made by putting other elements into another crystal's structure, and relaxing or resizing it with learned potentials", "space_group": "P-1", "cell": {"a": 7.228, "b": 10.542, "c": 10.585, "alpha": 114.42, "beta": 103.06, "gamma": 103.52}, "sites": [["Sr", "2i", 0.1723, 0.4081, 0.3691], ["Sr", "2i", 0.1873, 0.3469, 0.9656], ["Sr", "2i", 0.2232, 0.9922, 0.9991], ["Sr", "2i", 0.2385, 0.0365, 0.4091], ["Al", "2i", 0.0226, 0.7568, 0.4585], ["Al", "2i", 0.2611, 0.701, 0.2402], ["Al", "2i", 0.3379, 0.723, 0.6857], ["Al", "2i", 0.3457, 0.6836, 0.9595], ["Al", "2i", 0.3902, 0.0381, 0.7277], ["Al", "2i", 0.4351, 0.457, 0.7029], ["O", "2i", 0.0574, 0.7376, 0.2944], ["O", "2i", 0.1213, 0.6515, 0.5256], ["O", "2i", 0.1403, 0.9485, 0.595], ["O", "2i", 0.1813, 0.649, 0.0497], ["O", "2i", 0.2345, 0.2937, 0.5559], ["O", "2i", 0.2435, 0.7374, 0.8302], ["O", "2i", 0.3232, 0.5585, 0.2606], ["O", "2i", 0.4045, 0.5245, 0.8747], ["O", "2i", 0.418, 0.1649, 0.9103], ["O", "2i", 0.4532, 0.5901, 0.6415], ["O", "2i", 0.4658, 0.8735, 0.3458], ["O", "2i", 0.4969, 0.9058, 0.7409], ["F", "2i", 0.0355, 0.9515, 0.1551], ["F", "2i", 0.1332, 0.2134, 0.1253]]}}, "notes_on_the_results": {"notes": ["Through their 7 O and 1 F, Sr1 and Sr4 each share edges with 4 Sr and 5 Al, and corners with 2 Sr and 4 Al. Through its 7 O and 2 F, Sr2 shares a face with 1 Sr, edges with 5 Sr and 5 Al, and corners with 4 Al. Through its 3 O and 4 F, Sr3 shares faces with 2 Sr, edges with 3 Sr, and corners with 2 Sr and 6 Al. Through their 4 O, Al1, Al2 and Al6 each share edges with 3 Sr, and corners with 2 Sr and 4 Al (Al–O–Al 124 to 127°). Through their 4 O, Al3 to Al5 each share edges with 2 Sr, and corners with 4 Sr and 4 Al (Al–O–Al 121 to 127°).", "The relaxed crystal is itself among the listed phases, one built by analogy with a form of Ca₂Al₃O₆F.", "No moments survive from a start with parallel spins.", "The band gap is indirect, from a point near k = (−0.55, 0.13, 0.15) to Γ. The least direct gap lies at Γ. Here k is in the reciprocal axes of the conventional cell."]}, "run_times": {"relaxation_and_ground_state": ["The learned potential PET-MAD, first guess at the structure, which DFT may not use (48 atoms): 28 s on 4 vCPUs (AMD EPYC).", "r²SCAN single point, 2 runs (48 atoms): 17 s (16 k-points, spin-polarised) and 32 s (80 k-points) on 16 vCPUs (AMD EPYC).", "r²SCAN relaxation (48 atoms, 16 k-points, 5 steps): 20 s on 16 vCPUs (AMD EPYC).", "r²SCAN single point with band energies, 3 runs (48 atoms, 16 k-points): from 18 s (bands at 22 k-points) to 45 s (bands at 77 k-points) on 16 vCPUs (AMD EPYC), summing to 82 s.", "Together these used 42 vCPU-minutes."]}}